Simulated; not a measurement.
{"formula": "BaV2O6", "space_group": "C222", "property": "quasiparticle band gap", "method": {"name": "G₀W₀ from r²SCAN with the DFT code's correction for the incomplete basis, without phonons or spin–orbit coupling, but for the values that name the coupling", "program": "The DFT code, with the basis correction from", "known_error": "In our tests on 28 compounds of Ti, V or Cr, G₀W₀ from r²SCAN with the basis correction and the self-energy's diagonal alone missed 9 measured band gaps by 0.3 eV on average (by 6% in the median) and by 0.9 at worst, and was too wide in 7 and too narrow in 2. It lay from 0.27 eV below to 2.61 eV above the 19 measured optical gaps, which excitons can lower, and differed from them by 32% in the median. Spin–orbit coupling was included in 24 of those tests."}, "notes": ["For the gap with spin–orbit coupling, each band edge is moved as the coupling moves it in r²SCAN.", "Excitons absorb light below this gap: by some tens of meV in a covalent semiconductor, by up to several tenths of an eV in an oxide, and by 1 to 4 eV where molecular ions or separate groups, such as NO₂⁻ or VO₄³⁻, hold them.", "Coordinates of k are in the reciprocal axes of the conventional cell."], "caution": "The crystal's structure or ground state is in some doubt; see the notes after the results.", "values": {"band_gap_eV": 4.86, "gap_type": "indirect", "valence_top_at": "zone-boundary point k = (0, 1, 0)", "conduction_bottom_at": "zone-boundary point k = (0, 1, 0.5)", "least_direct_gap_eV": 4.93, "least_direct_gap_at": "zone-boundary point k = (0, 1, 0)", "numerical_error_eV": 0.25, "quasiparticle_weight_at_valence_top": 0.73, "quasiparticle_weight_at_conduction_bottom": 0.75, "gap_between_the_same_states_in_r²SCAN_eV": 3.14, "gap_between_the_same_states_with_bare_exchange_eV": null, "band_gap_with_spin_orbit_eV": 4.86, "least_direct_gap_with_spin_orbit_eV": 4.93}, "structure": {"cell": {"a": 8.479, "b": 12.667, "c": 7.929}, "sites": [["Ba", "2a", 0, 0, 0], ["Ba", "4h", 0, 0.1638, 0.5], ["V", "4k", 0.25, 0.25, 0.9346], ["V", "8l", 0.176, 0.4265, 0.2599], ["O", "4j", 0, 0.5, 0.2464], ["O", "8l", 0.094, 0.2257, 0.8178], ["O", "8l", 0.1671, 0.001, 0.7005], ["O", "8l", 0.1686, 0.3402, 0.4124], ["O", "8l", 0.2244, 0.3668, 0.0615]], "relaxed_in": "r²SCAN", "starting_structure": "a calculated one from the Materials Project"}, "ground_state": {"method": "r²SCAN", "program": "dft", "energy_above_hull_meV_per_atom": 0, "band_gap_eV": 3.14, "magnetic_order": "none"}, "notes_on_the_results": {"notes": ["On 27 k-points, with the screening and the empty bands cut off at 100 eV, G₀W₀'s gap is an unconverged 5.17 eV between the final edge states. Extrapolating the mesh, from 8 and 27 points, changes that by −0.01 eV. The DFT code's own correction for the incomplete basis, taken from two further runs on that finer mesh, one without it and one with it and with the program's own choice of bands and screening cutoff, changes it by −0.29 eV. An edge lies between the mesh's points, where the correction is interpolated. The numerical error is about ±0.25 eV, mostly from the basis. The basis's share of that error isn't measured for this crystal, but is taken as 40% of the correction, and at least 0.25 eV.", "An edge lies at a k-point that only the coarser mesh has, so the gap with bare exchange isn't given.", "The compact d levels of V converge very slowly with the basis in GW, so where they form a band edge, the gap rests on the DFT code's correction for that basis, and may be off by a few tenths of an eV. Its accuracy isn't established for V, where the error may be larger.", "Spin–orbit coupling changes r²SCAN's gap by under 0.02 eV.", "As is usual, this G₀W₀ takes only the self-energy's diagonal, and linearises the quasiparticle equation. The weights Z are from the runs without the basis correction.", "The DFT code gives the quasiparticle levels and their correction for the basis, and our own scripts extrapolate them in k-points and interpolate them onto a denser mesh of k-points.", "The remaining notes are on the crystal's structure and ground state.", "Only estimates put some other structures of this formula higher, so one may still be lower. They rest partly on a stored DFT result in the DFT code's r²SCAN+rVV10, shifted by a fit to the scale of the DFT code's r²SCAN, and partly on a structure that a learned potential relaxed, and DFT didn't."]}, "run_times": {"this_property": ["G₀W₀@r²SCAN quasiparticle energies with their ground state (27 atoms, 2×2×2 k-mesh, 1,075 bands, 100 eV screening cutoff): 34 s on 16 vCPUs (AMD EPYC).", "G₀W₀@r²SCAN quasiparticle energies with their ground state (27 atoms, 3×3×3 k-mesh, 1,075 bands, 100 eV screening cutoff): 1.9 min on 60 vCPUs (AMD EPYC).", "r²SCAN single point with band energies (27 atoms, 3×3×3 k-mesh, bands at 6 k-points): 7 s on 16 vCPUs (AMD EPYC).", "G₀W₀@r²SCAN quasiparticle energies without the basis correction, with their ground state (27 atoms, 3×3×3 k-mesh, 1,075 bands, 100 eV screening cutoff): 9.2 min on 4 vCPUs (Intel Xeon).", "G₀W₀@r²SCAN quasiparticle energies with the basis correction, with their ground state (27 atoms, 3×3×3 k-mesh, 695 bands, 100 eV screening cutoff): 9.3 min on 4 vCPUs (Intel Xeon).", "r²SCAN+SOC single point with band energies (27 atoms, 3×3×3 k-mesh, with a search for the band edges over many further k-points): 4 s on one H100 GPU.", "Together these used 3.3 vCPU-hours and 4 s of an H100."]}}